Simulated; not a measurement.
{"material": "amorphous SiO₂/largely crystalline HfO₂ with an oxide layer of 50% Al and 50% Tc", "family": "dipole layers between amorphous silica and largely crystalline hafnia", "design": {"dopant": "Tc", "codopant": "Al", "share": 50}, "added_cations_1e14_per_cm2": {"Al": 3.63, "Tc": 3.63}, "method": "Learned potentials made this structure. NEP89 quenched the two films, and PET-MAD relaxed them, and then, with every mass set to 25 u, melted the middle of the stack at 5000 K, held it at 3200 K for 4.5 ps, cooled it to 1400 K in 9 ps and then to 100 K, and relaxed it. r²SCAN at 500 eV (PAW, Γ point, dipole correction) then relaxed it for up to 12 steps, towards 0.12 eV/Å. Atoms tagged 0 stayed where the potentials put them, and those tagged 2 moved as one body. The undoped stacks' and crystalline oxides' values were calculated beforehand in the DFT code, with the same PAW files. A threshold shift is the vacuum step of a blank, which is the same stack with a layer of HfO₂, less this stack's. In trials with Tc alone, no chain of bonds joined the silica to the hafnia in 8 of 11 cells. The shift of such a cell is that of two separate faces with the oxide between them, and not of a bonded gate stack.", "check_against_measurements": "This method missed its check: for six elements, differences between mean shifts were 0.32 V off, where 0.25 was allowed and predicting no change gives 0.44. That supports a large change's direction, and not its size. The other quantities are unchecked. Measured with Al alone, in other stacks: +40 mV for each 10¹⁴/cm² (Suarez-Segovia et al., IEEE Electron Device Letters), and +0.12 V for 0.56 nm of its oxide (Zheng et al., IEEE Transactions on Electron Devices, 2022). No measured shift was compared for Tc.", "limits": "There is no silicon channel, gate metal or fixed charge, and the layer was put at the interface by hand. The potentials have no explicit long-range electrostatics. PET-MAD's energies favour large dipoles more than r²SCAN's do, so it probably exaggerates differences between layers. The slab's free faces can set its gap. The melt's height is fixed by an assumed volume for each oxide, which the added thickness mostly repeats.", "note": "This is one small glass. Its step scatters from glass to glass by 0.6 to 1.2 V, depending on the layer, so only the mean of many is a prediction. A state's shares are as the DFT code divides it among the atoms, and another division would give other shares.", "zero_of_the_shifts": "The blank only adds HfO₂ to HfO₂, which should shift nothing, yet its vacuum step lies 0.26 ± 0.05 V from that of the stack with no layer, for an unknown cause. So the zero of these shifts is unsure by about that much, and those from the blank were mostly more negative than the measured ones.", "r2SCAN": {"vacuum_step_hafnia_less_silica_eV": -1.619, "slab_gap_eV": 0.615, "highest_filled_state_shares": {"Si": 0.0, "O": 0.96, "Hf": 0.04, "Al": 0.0, "Tc": 0.0}, "lowest_empty_state_shares": {"Si": 0.01, "O": 0.46, "Hf": 0.02, "Al": 0.0, "Tc": 0.51}, "threshold_shift_V": -0.075, "largest_force_left_eV_per_angstrom": 0.059, "dopants": {"Al": {"effective_coordination_number": 4.19, "oxygen_bond_angstrom": 1.776, "share_of_its_oxygens_on_Si": 0.25, "share_of_its_oxygens_on_Hf": 0.5}, "Tc": {"effective_coordination_number": 4.25, "oxygen_bond_angstrom": 1.751, "share_of_its_oxygens_on_Si": 0.11, "share_of_its_oxygens_on_Hf": 0.42}}, "Si_O_Si_bridges": 45, "oxygens_on_one_Si": 6, "O_O_bonds": 0}, "structure_from_the_learned_potentials": {"cell_angstrom": [10.5, 10.5, 30.0], "elements": "Si O O O O O Si O O O O O Si Si O Si O O O Si O O O Si O Si Si Si O O Si Si O Si Si Si O O O Si Si O Si O O Si O O O O O Si O Si O O O O Si O Si O Si O O O O O O O O O O O O O O O Hf Hf O O O O O Hf Hf Hf Hf O O O O O O O Hf O Hf Hf O Hf O Hf Hf O O O O O Hf O O O O O O Hf O O O Hf O O Hf Hf O Hf O O Hf O Hf Hf O Hf O O O O O O Hf Hf Al O Al O Tc O O O O Tc O O O O O O Tc Al Al O O O O O O Tc O O", "tags": "1101111100111111100001001000011101100010000010000010101010100010111001111112221212212121112122112122222122211121121221121211111222122122111222111111111111111111111111111111", "positions_angstrom": [[10.383, 2.478, 11.338], [3.887, 6.206, 13.017], [5.498, 1.942, 7.583], [4.738, 8.209, 11.716], [8.807, 2.219, 11.676], [3.494, 8.284, 9.47], [2.615, 6.945, 9.195], [2.469, 2.346, 14.29], [8.62, 5.064, 6.483], [3.021, 6.167, 7.789], [3.871, 1.533, 12.218], [7.431, 4.506, 11.424], [4.828, 8.812, 10.223], [7.306, 2.9, 11.805], [2.839, 5.975, 10.472], [10.407, 5.317, 12.446], [7.334, 7.309, 11.329], [2.45, 4.68, 5.58], [6.457, 4.384, 7.812], [3.416, 8.642, 6.044], [3.221, 0.674, 7.223], [8.092, 5.852, 9.152], [1.993, 8.897, 6.84], [6.089, 3.212, 6.76], [9.827, 4.956, 13.877], [8.752, 9.887, 7.105], [2.376, 6.126, 6.274], [6.188, 8.374, 7.595], [5.011, 3.895, 5.757], [3.755, 1.913, 9.688], [2.751, 5.535, 12.049], [4.753, 1.416, 10.863], [9.232, 0.253, 5.806], [8.055, 5.92, 10.79], [4.721, 7.572, 13.202], [0.744, 7.982, 7.366], [3.233, 3.182, 7.575], [9.786, 8.64, 7.277], [1.101, 7.507, 8.897], [7.53, 5.58, 7.599], [8.826, 3.444, 6.384], [0.48, 1.343, 7.423], [0.002, 1.269, 5.863], [3.533, 9.895, 5.014], [1.34, 6.065, 12.624], [3.462, 3.5, 5.976], [7.404, 2.807, 5.913], [4.726, 8.61, 6.977], [8.807, 0.345, 8.424], [3.287, 2.171, 5.069], [5.539, 0.3, 14.833], [3.953, 1.818, 8.124], [1.129, 1.827, 12.169], [2.821, 0.724, 5.616], [2.892, 3.929, 12.162], [9.991, 2.781, 5.456], [6.158, 2.238, 10.812], [9.069, 2.975, 7.926], [7.324, 8.219, 12.685], [6.768, 6.92, 7.177], [9.789, 1.638, 8.483], [0.836, 6.633, 6.436], [2.579, 2.423, 12.703], [7.237, 9.408, 6.931], [4.981, 10.389, 10.429], [0.036, 1.874, 9.86], [0.151, 4.046, 11.453], [3.229, 7.18, 5.363], [1.272, 0.677, 5.102], [9.494, 6.213, 11.461], [6.813, 2.342, 13.242], [6.052, 8.438, 9.208], [9.904, 1.469, 18.256], [10.04, 3.739, 19.901], [8.059, 1.931, 21.268], [10.046, 5.332, 24.937], [1.989, 5.338, 24.976], [7.558, 3.59, 23.168], [2.13, 10.418, 20.876], [0.841, 0.082, 24.557], [7.441, 5.572, 20.989], [10.084, 3.582, 22.98], [1.991, 8.832, 24.977], [1.307, 8.32, 17.588], [4.791, 5.344, 24.918], [9.021, 0.591, 20.097], [3.422, 8.837, 23.442], [8.737, 5.194, 19.41], [0.367, 3.279, 17.992], [4.146, 8.567, 14.373], [4.793, 1.843, 24.92], [0.722, 8.882, 20.726], [10.083, 7.084, 22.98], [4.832, 7.089, 22.96], [2.694, 1.844, 21.446], [8.472, 0.342, 14.353], [8.674, 5.34, 23.464], [3.846, 5.653, 21.364], [8.674, 1.84, 23.464], [0.842, 7.085, 24.559], [7.56, 7.092, 23.169], [6.082, 0.092, 24.552], [4.791, 8.841, 24.916], [1.66, 7.102, 20.979], [0.843, 3.584, 24.559], [2.303, 0.084, 23.158], [4.831, 3.587, 22.964], [0.188, 3.418, 15.881], [5.865, 8.343, 20.012], [7.424, 3.673, 18.955], [6.084, 3.591, 24.551], [4.117, 0.239, 19.886], [8.624, 9.303, 21.085], [7.231, 5.342, 24.981], [1.89, 0.115, 18.855], [2.306, 3.587, 23.162], [10.047, 8.84, 24.936], [3.327, 4.825, 19.568], [1.974, 3.057, 19.349], [1.993, 1.833, 24.976], [9.526, 9.51, 18.665], [6.084, 7.092, 24.549], [1.577, 5.049, 21.032], [10.093, 6.696, 20.008], [1.033, 3.112, 21.229], [5.685, 6.57, 20.85], [3.077, 8.671, 21.385], [3.423, 1.836, 23.445], [7.234, 1.843, 24.986], [7.556, 0.093, 23.17], [6.483, 2.562, 20.081], [7.231, 8.843, 24.982], [3.422, 5.339, 23.444], [0.431, 10.368, 17.454], [2.303, 7.087, 23.157], [8.674, 8.842, 23.463], [0.306, 1.19, 20.821], [5.807, 6.315, 16.405], [4.557, 3.009, 19.391], [4.83, 0.09, 22.963], [10.051, 1.834, 24.933], [10.082, 0.08, 22.977], [5.514, 9.865, 18.872], [3.301, 1.612, 18.503], [1.212, 2.081, 15.407], [9.584, 4.826, 17.534], [9.667, 8.38, 20.026], [1.99, 4.931, 17.829], [9.757, 9.623, 14.414], [0.212, 0.617, 15.537], [0.716, 6.262, 16.042], [6.281, 7.391, 13.647], [4.624, 0.702, 17.296], [1.916, 6.718, 17.239], [5.077, 5.679, 19.219], [1.856, 1.924, 17.06], [6.876, 9.77, 12.556], [8.771, 8.342, 13.503], [4.833, 8.803, 17.111], [0.546, 9.738, 13.365], [7.306, 7.014, 16.624], [6.856, 0.655, 13.646], [9.908, 5.007, 15.643], [2.698, 10.184, 15.846], [2.523, 6.823, 19.188], [6.928, 0.773, 19.229], [8.438, 6.16, 15.622], [7.286, 8.673, 16.248], [3.296, 6.903, 16.348], [4.344, 9.85, 15.757], [7.794, 6.817, 18.298], [10.058, 8.807, 15.905]]}, "structure_after_r2SCAN": {"cell_angstrom": [10.5, 10.5, 30.0], "elements": "Si O O O O O Si O O O O O Si Si O Si O O O Si O O O Si O Si Si Si O O Si Si O Si Si Si O O O Si Si O Si O O Si O O O O O Si O Si O O O O Si O Si O Si O O O O O O O O O O O O O O O Hf Hf O O O O O Hf Hf Hf Hf O O O O O O O Hf O Hf Hf O Hf O Hf Hf O O O O O Hf O O O O O O Hf O O O Hf O O Hf Hf O Hf O O Hf O Hf Hf O Hf O O O O O O Hf Hf Al O Al O Tc O O O O Tc O O O O O O Tc Al Al O O O O O O Tc O O", "tags": "1101111100111111100001001000011101100010000010000010101010100010111001111112221212212121112122112122222122211121121221121211111222122122111222111111111111111111111111111111", "positions_angstrom": [[10.424, 2.393, 11.318], [3.915, 6.054, 12.956], [5.498, 1.942, 7.583], [4.771, 8.104, 11.695], [8.853, 2.144, 11.676], [3.477, 8.239, 9.491], [2.589, 6.916, 9.189], [2.56, 2.271, 14.256], [8.62, 5.064, 6.483], [3.021, 6.167, 7.789], [3.91, 1.44, 12.202], [7.458, 4.397, 11.39], [4.824, 8.747, 10.21], [7.345, 2.796, 11.789], [2.796, 5.918, 10.45], [10.427, 5.163, 12.381], [7.336, 7.182, 11.229], [2.45, 4.68, 5.58], [6.457, 4.384, 7.812], [3.416, 8.642, 6.044], [3.221, 0.674, 7.223], [8.148, 5.781, 9.125], [1.993, 8.897, 6.84], [6.089, 3.212, 6.76], [9.812, 4.66, 13.752], [8.752, 9.887, 7.105], [2.376, 6.126, 6.274], [6.188, 8.374, 7.595], [5.011, 3.895, 5.757], [3.778, 1.876, 9.693], [2.75, 5.42, 11.998], [4.778, 1.345, 10.842], [9.232, 0.253, 5.806], [8.087, 5.803, 10.747], [4.78, 7.387, 13.134], [0.744, 7.982, 7.366], [3.233, 3.182, 7.575], [9.786, 8.64, 7.277], [1.085, 7.494, 8.899], [7.53, 5.58, 7.599], [8.826, 3.444, 6.384], [0.48, 1.343, 7.423], [0.002, 1.269, 5.863], [3.533, 9.895, 5.014], [1.35, 5.907, 12.638], [3.462, 3.5, 5.976], [7.404, 2.807, 5.913], [4.726, 8.61, 6.977], [8.807, 0.345, 8.424], [3.287, 2.171, 5.069], [5.65, 0.088, 14.778], [3.953, 1.818, 8.124], [1.143, 1.755, 12.196], [2.821, 0.724, 5.616], [2.919, 3.819, 12.074], [9.991, 2.781, 5.456], [6.194, 2.143, 10.8], [9.069, 2.975, 7.926], [7.341, 8.068, 12.582], [6.768, 6.92, 7.177], [9.789, 1.638, 8.483], [0.836, 6.633, 6.436], [2.627, 2.337, 12.67], [7.237, 9.408, 6.931], [4.978, 10.315, 10.441], [0.066, 1.774, 9.855], [0.208, 3.962, 11.319], [3.229, 7.18, 5.363], [1.272, 0.677, 5.102], [9.506, 6.108, 11.457], [6.86, 2.201, 13.221], [6.054, 8.402, 9.206], [9.868, 1.112, 18.065], [10.005, 3.377, 19.711], [8.054, 1.572, 21.09], [9.988, 4.903, 24.741], [1.931, 4.909, 24.78], [7.499, 3.161, 22.972], [2.041, 9.996, 20.719], [0.783, -0.346, 24.361], [7.346, 5.053, 20.794], [10.026, 3.153, 22.783], [1.932, 8.403, 24.78], [1.385, 8.027, 17.332], [4.733, 4.915, 24.722], [8.953, 0.208, 19.91], [3.364, 8.408, 23.245], [8.686, 4.794, 19.207], [0.35, 2.936, 17.821], [4.258, 8.361, 14.359], [4.734, 1.414, 24.723], [0.637, 8.481, 20.527], [10.025, 6.655, 22.784], [4.774, 6.66, 22.763], [2.648, 1.426, 21.218], [8.6, 0.156, 14.167], [8.616, 4.911, 23.268], [3.822, 5.201, 21.17], [8.616, 1.411, 23.268], [0.784, 6.656, 24.362], [7.501, 6.663, 22.972], [6.024, -0.337, 24.355], [4.733, 8.412, 24.719], [1.557, 6.704, 20.821], [0.785, 3.155, 24.362], [2.245, -0.345, 22.962], [4.773, 3.158, 22.767], [0.18, 3.075, 15.724], [5.852, 7.944, 19.891], [7.408, 3.265, 18.701], [6.026, 3.162, 24.355], [4.052, -0.204, 19.719], [8.553, 8.914, 20.867], [7.173, 4.913, 24.785], [1.831, -0.239, 18.698], [2.248, 3.158, 22.965], [9.988, 8.411, 24.74], [3.287, 4.46, 19.378], [1.944, 2.697, 19.192], [1.935, 1.404, 24.78], [9.491, 9.126, 18.463], [6.026, 6.663, 24.352], [1.519, 4.66, 20.845], [10.014, 6.306, 19.819], [0.977, 2.715, 21.063], [5.632, 6.147, 20.686], [2.993, 8.243, 21.194], [3.365, 1.408, 23.248], [7.176, 1.414, 24.79], [7.498, -0.336, 22.973], [6.486, 2.277, 19.944], [7.173, 8.414, 24.786], [3.364, 4.91, 23.248], [0.397, 10.03, 17.308], [2.245, 6.658, 22.96], [8.616, 8.414, 23.266], [0.241, 0.812, 20.632], [5.845, 5.947, 16.18], [4.542, 2.647, 19.28], [4.772, -0.339, 22.766], [9.993, 1.405, 24.736], [10.024, -0.349, 22.781], [5.512, 9.476, 18.791], [3.268, 1.262, 18.451], [1.288, 1.801, 15.28], [9.543, 4.481, 17.35], [9.594, 7.991, 19.818], [1.92, 4.573, 17.657], [9.852, 9.396, 14.254], [0.33, 0.297, 15.358], [0.743, 5.924, 15.848], [6.343, 7.196, 13.553], [4.671, 0.43, 17.173], [1.916, 6.376, 17.076], [5.029, 5.334, 19.016], [1.885, 1.591, 16.937], [6.899, 9.619, 12.5], [8.807, 8.174, 13.35], [4.695, 8.518, 17.029], [0.648, 9.408, 13.203], [7.293, 6.719, 16.467], [6.948, 0.508, 13.578], [9.914, 4.687, 15.515], [2.846, 10.138, 15.52], [2.455, 6.467, 19.012], [6.871, 0.427, 19.126], [8.509, 5.977, 15.485], [7.18, 8.402, 16.199], [3.336, 6.478, 16.234], [4.442, 9.665, 15.697], [7.741, 6.47, 18.144], [10.029, 8.525, 15.731]]}, "run_times": ["melt and quench of 2 cells with the learned potential PET-MAD, 64 runs (172 atoms): 3,551 to 6,414 s each on 4 vCPUs (AMD EPYC, Intel Xeon).", "r²SCAN relaxation, 128 runs (172 atoms): 168 to 1,793 s each on 16 vCPUs (AMD EPYC, Intel Xeon).", "HSE06 single point, 2 runs (172 atoms): 1,101 to 1,253 s each on 16 vCPUs (AMD EPYC, Intel Xeon)."]}